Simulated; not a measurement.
{"formula": "MgHgS2", "space_group": "Cm", "property": "surface energy and band edges", "of": {"face": "(2 0 -1)", "terminations": ["half a plane of Hg, with Hg at 0.59 Å and S at 1.27 Å beneath it as cut", "half a plane of Hg, with S at 1.50 Å beneath it as cut"]}, "method": {"name": "r²SCAN on a slab", "program": "dft"}, "notes": ["The cut leaves half of one plane on each side, and a face that ends in a whole plane can have very different values.", "The cut breaks 9.6 Hg–S (2.55 to 2.57 Å) bonds per nm², for the two new faces together.", "The slab's two sides differ, so its energy and stress are their means, and any pair of numbers is in the order of the terminations.", "The slab is bare and stoichiometric. A learned potential (PET-OMat) chose its cut.", "The values leave out spin–orbit coupling.", "The remaining notes are on the crystal's structure and ground state.", "The gap in r²SCAN is typically 20 to 30% too narrow, by our tests."], "caution": "Some of these results are doubtful; see the notes after them.", "structure": {"cell": {"a": 15.081, "b": 4.116, "c": 7.058, "beta": 117.5}, "sites": [["Mg", "2a", 0, 0, 0], ["Mg", "2a", 0.255, 0, 0.5928], ["Hg", "2a", 0.5037, 0, 0.4975], ["Hg", "2a", 0.748, 0, 0.0805], ["S", "2a", 0.0712, 0, 0.3911], ["S", "2a", 0.313, 0, 0.3206], ["S", "2a", 0.5568, 0, 0.9], ["S", "2a", 0.8156, 0, 0.8062]], "relaxed_in": "r²SCAN", "starting_structure": "a calculated one from the Alexandria database", "slab": {"atoms": 64, "thickness_A": 24.9, "surface_cell": {"a": 7.86, "b": 8.23, "gamma": 105.2}}}, "values": {"mean_surface_energy_J_per_m2": null, "ionisation_energy_eV": null, "electron_affinity_eV": null}, "ground_state": {"method": "r²SCAN", "program": "dft", "energy_above_hull_meV_per_atom": 36, "magnetic_order": "none"}, "notes_on_the_results": {"notes": ["As cut, the slab has an electric field inside, from a polar cut or from charge that passes between its sides, and it wasn't relaxed. Another termination of this face needn't have one. Such a field tilts a slab's levels, and makes its energy depend on its thickness. So its figures are unreliable, and none is given as a value."], "on_the_method": {"known_error": "None applies, since it gives no value."}}, "run_times": {"this_property": ["The learned potential PET-OMat, first guess at the structure, which DFT may not use (8 atoms): 10 s on 4 vCPUs (AMD EPYC).", "The learned potential PET-OMat, screening and relaxations of candidate slabs, 5 runs (at most 128 atoms): from 34 s (1 face) to 5.4 min (14 faces) on 16 vCPUs, summing to 9.2 min.", "r²SCAN relaxation in a fixed cell, 6 runs (cell with vacuum): from 26 s (40 atoms, 4 k-points, 6 steps) to 40 s (40 atoms, 6 k-points, 7 steps) on 16 vCPUs, summing to 3.2 min.", "r²SCAN single point, 16 runs: from 13 s (40 atoms, 6 k-points, cell with vacuum) to 2.7 min (48 atoms, 56 k-points, cell with vacuum) on 16 vCPUs, summing to 16 min.", "r²SCAN single point, 8 runs: from 9 s (8 atoms, 72 k-points) to 47 s (24 atoms, 10 k-points, cell with vacuum) on 4 vCPUs (Intel Xeon), summing to 4.1 min.", "r²SCAN single point with band energies, 3 runs (cell with vacuum): from 67 s (64 atoms, 6 k-points, bands at 17 k-points) to 86 s (64 atoms, 9 k-points, bands at 14 k-points) on 16 vCPUs, summing to 3.8 min.", "r²SCAN single point with band energies, 2 runs (8 atoms, bands at 1 k-point): 10 s (45 k-points) and 20 s (80 k-points) on 4 vCPUs (Intel Xeon).", "HSE06 single point, 4 runs: from 21 s (24 atoms, 3 k-points, cell with vacuum) to 54 s (40 atoms, 4 k-points, cell with vacuum) on 16 vCPUs, summing to 2.1 min.", "Together these used 9.3 vCPU-hours.", "These runs were for 6 cuts of its faces together."]}}